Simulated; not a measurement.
{"formula": "NiRh9Pt2", "space_group": "P4/mmm", "property": "plasma frequency and Fermi velocity", "method": {"name": "r²SCAN", "program": "The DFT code and BoltzTraP2 26.3.1", "known_error": "In our tests on 28 metals, its plasma frequencies missed the measured ones by 13% in the median and were mostly too high, most of all in the magnets Fe and FeSn, at 1.7 and 2.6 times the measured."}, "notes": ["BoltzTraP2 interpolated the bands from 5325 irreducible k-points. The sums over the Fermi surface are at 300 K, without spin–orbit coupling. The plasma frequency is Drude's, unscreened. All electrons are taken to have one mean free path λ, which isn't calculated. Correlations that make electrons heavier are left out.", "These are the figures of the magnetic order that is given, and can change much with that order.", "The remaining notes are on the crystal's structure and ground state.", "r²SCAN can give a metal moments that are too large, or that the real one lacks, and can choose the wrong order."], "caution": "The crystal's structure or ground state is in some doubt; see the notes after the results.", "structure": {"cell": {"a": 3.811, "c": 11.4}, "sites": [["Ni", "1a", 0, 0, 0], ["Rh", "1c", 0.5, 0.5, 0], ["Rh", "2e", 0, 0.5, 0.5], ["Rh", "2h", 0.5, 0.5, 0.3309], ["Rh", "4i", 0, 0.5, 0.1608], ["Pt", "2g", 0, 0, 0.3313]], "relaxed_in": "r²SCAN", "starting_structure": "a calculated one from the Alexandria database"}, "values": {"plasma_frequency_eV": 6.42, "rms_fermi_velocity_1e5_m_per_s": 4.2, "resistivity_times_mean_free_path_1e-16_ohm_m2": 5.52, "lowest_plasma_frequency_eV": 5.82, "highest_plasma_frequency_eV": 6.7, "resistivity_times_mean_free_path_along_best_axis_1e-16_ohm_m2": 5.06, "resistivity_times_mean_free_path_along_worst_axis_1e-16_ohm_m2": 6.76, "spin_polarisation_of_current_percent": -14}, "ground_state": {"method": "r²SCAN", "program": "dft", "energy_above_hull_meV_per_atom": 33, "magnetic_order": "ferromagnetic", "kind_of_order_is_decided_in_this_method": false}, "notes_on_the_results": {"notes": ["The plasma frequency is 6.70 eV in the ab plane and 5.82 along c, with a root mean square of 6.42.", "The resistivity times λ is 5.06 × 10⁻¹⁶ Ω m² in the ab plane and 6.76 along c, with a harmonic mean of 5.52.", "The mean plasma frequency is 4.22 eV for the majority spin and 4.84 eV for the minority spin, which add in squares. In these sums the two spins have 0.60 and 0.63 states per eV and atom, with root-mean-square velocities of 3.96 and 4.42 × 10⁵ m/s. With one relaxation time, the current's spin polarisation is 14%, in favour of the minority spin.", "The remaining notes are on the crystal's structure and ground state.", "The magnetic order is undecided, since the lowest states are too close to rank with confidence."]}, "run_times": {"this_property": ["r²SCAN single point with band energies, 33 runs (12 atoms, 648 k-points, spin-polarised): from 26 s (bands at 56 k-points) to 3.1 min (bands at 320 k-points) on 16 vCPUs (Intel Xeon), summing to 26 min.", "BoltzTraP2, band interpolation and Boltzmann transport, 5 runs (12 atoms, 36 bands): from 8 s (56 irreducible k-points) to 60 s (1,944 irreducible k-points) on 4 vCPUs (AMD EPYC), summing to 1.9 min.", "BoltzTraP2, band interpolation and Boltzmann transport (12 atoms, 36 bands, 5,325 irreducible k-points): 2.4 min on 32 vCPUs (Intel Xeon).", "Together these used 8.3 vCPU-hours."]}}